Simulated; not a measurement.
{"title": "On bare wurtzite ZnO(10-10), SF₄ hands one F to one Zn atom, while the rest of it bonds to an O atom", "sort": "barrier of a ligand's transfer to an oxide", "process": "A model of a step in thermal atomic layer etching. Materials and reagents are varied systematically, so this pair needn't be a known or workable etch.", "equation": "O* + SF₄ → O–SF₃* + F*", "notation": "A star marks what is bound to the surface. Each gas is the one written molecule, though some would condense or form dimers, as those of Al and Ga do strongly.", "surface": "bare wurtzite ZnO(10-10). The reacting atom is one of the top Zn atoms, chosen for its low coordination. It starts with 3 O as neighbours. Only paths that hand the ligand to that atom were searched.", "series": [{"series": "On oxides, SF₄ hands one F to a metal atom, while the rest of it bonds to an O atom", "what_changes": "the surface", "here": "bare wurtzite ZnO(10-10)"}, {"series": "On bare wurtzite ZnO(10-10), a reagent hands one F to one Zn atom, while the rest of it bonds to an O atom", "what_changes": "the reagent", "here": "SF₄"}, {"series": "On bare wurtzite ZnO(10-10), MF₄ hands one F to one Zn atom, while the rest of it bonds to an O atom", "what_changes": "the central atom M", "here": "S"}], "method": {"slab": "The slab was cut from the bulk crystal, with 4 bilayers, of which the lowest 2 are held. Its back is bare and relaxed. For this record DFT relaxed all but the 64 held atoms of the slab's 128 (Zn₆₄O₆₄), in a periodic cell of 12.23 by 12.23 Å at 116° (1.34 nm²) that is 27.5 Å high.", "dft": "Plane-wave PAW DFT, with a cutoff of 570 eV (around which the plane waves fade out), the Γ point alone, Gaussian smearing of 0.02 eV and a dipole correction. Each gas is one molecule in a box, at the same cutoff. Structures were converged on r²SCAN+rVV10's own forces, to 0.03 eV/Å unless a doubt says otherwise, by our optimiser, in which a learned potential only chooses the next point. Each energy is then a single point with a search for lower electronic states, magnetic ones included. The values in HSE06-D3(BJ), rev-vdW-DF2, RPBE and ωB97M-V are such single points on r²SCAN+rVV10's structures, and not those methods' own minima or saddles. RPBE has no dispersion term, so can put a state that dispersion binds, as it does a large adsorbed molecule, far too high.", "search": "Paths were searched with the potential PET-MAD (PET-MAD-S 1.6, learned from r²SCAN without spin), with D3(BJ) added. From 32 choices of reacting atoms it relaxed 232 poses with the bonds half made, tried to climb from 37 of them to saddles, and drove the bonds from 20 other starts, and found 35 paths, repeats included. The choices were of these sorts: S goes to a bridging O of the same Zn atom; S goes to a bridging O that isn't bonded to that Zn atom. 4 of the lowest paths were then tried in DFT. The record gives one that runs downhill from the gas if there is one, and otherwise the lowest, preferring those without side reactions. Each saddle has a negative curvature in DFT, and was followed down on both sides. A lower path, or another reaction altogether, may exist.", "zero_point_terms": "They are harmonic, from the vibrations of 13 atoms at and around the reacting bonds, with all the others held.", "warnings": "The optimiser's points go through the program's interface for dynamics, which can warn of a trajectory's energy whenever the search jumps to an unrelated structure. A real change of electronic state at a given structure shows against its single point, and is then listed as a doubt."}, "known_errors": ["This sort of step hasn't been checked against measurements on surfaces.", "A search with twice the effort and another seed led DFT to a highest saddle or a product over 0.1 eV lower in 8 of 28 repeated cases (by up to 1.19 eV), and to another sort of outcome in 3. On bare oxides alone, it found a lower one in 4 of 7. A finer k-mesh changed 14 cases' energies by 0.003 eV on average (0.4% of their mean size), and by at most 0.01.", "Molecules and crystals passed our check of the changes between like cases, against measured or tabulated enthalpies, which include the vibrations that these energies lack. r²SCAN+rVV10's mean errors, with their shares of the enthalpies' mean size, were 0.17 eV (5%) for 19 sublimations of halides, 0.10 eV (9%) for 13 gaseous dimers and adducts, 0.31 eV (33%) for 9 gas reactions that each exchange two to four F for Cl (half of it from InF₃ alone) and 0.33 eV (35%) for 4 reactions that form gaseous acetylacetonates. In the first two groups its values mostly lie above the enthalpies. On r²SCAN+rVV10's structures the four shares were 4, 8, 50 and 52% in HSE06-D3(BJ); 11, 10, 39 and 46% in rev-vdW-DF2; 43, 42, 41 and 53% in RPBE; 4, 5, 35 and 24% in ωB97M-V.", "Energies are electronic ones, extrapolated to no smearing, with no zero-point, thermal or entropy terms and no spin–orbit coupling. They hold for this slab and coverage, and the slab's size wasn't varied for this case.", "Products in which the halogen has also taken the site of one of the surface's O weren't sought, so the series leave out the few that turned up. "], "reacting_bonds": {"site_and_mechanism": "S goes to a bridging O that isn't bonded to that Zn atom", "bonds_to_form": ["F131–Zn115", "S129–O124"], "bonds_to_break": ["S129–F131"]}, "outcome": "One saddle was found on the path.", "values": [{"quantity": "barrier", "definition": "The energy of the saddle less that of the path's start.", "eV": {"r²SCAN+rVV10": 0.07, "HSE06-D3(BJ)": 0.03, "rev-vdW-DF2": 0.08, "RPBE": 0.04, "ωB97M-V": -0.05}, "agreement": "The slab's 4 methods with dispersion disagree on the sign, and span 0.13 eV.", "zero_point_term_to_add_eV": {"r²SCAN+rVV10": 0.0}}, {"quantity": "saddle's energy from the gas", "definition": "The energy of the saddle less that of the reactants apart. It's negative where the saddle lies below the gas's level.", "eV": {"r²SCAN+rVV10": -1.42, "HSE06-D3(BJ)": -1.24, "rev-vdW-DF2": -1.19, "RPBE": -0.42, "ωB97M-V": -1.35}, "agreement": "The slab's 4 methods with dispersion agree on the sign, and span 0.23 eV, or 16% of r²SCAN+rVV10's value. RPBE, without dispersion, has the same sign as r²SCAN+rVV10.", "zero_point_term_to_add_eV": {"r²SCAN+rVV10": -0.01}}, {"quantity": "reverse barrier", "definition": "The energy of the saddle less that of the path's end.", "eV": {"r²SCAN+rVV10": 0.05, "HSE06-D3(BJ)": 0.07, "rev-vdW-DF2": 0.01, "RPBE": 0.05, "ωB97M-V": 0.12}, "agreement": "The slab's 4 methods with dispersion span 0.11 eV.", "zero_point_term_to_add_eV": {"r²SCAN+rVV10": -0.01}}, {"quantity": "largest rise", "definition": "Each method's own largest rise from one state to a later one, between the reactants and the products, among the states that it calculated. In r²SCAN+rVV10 it's from the path's start to the saddle.", "eV": {"r²SCAN+rVV10": 0.07, "HSE06-D3(BJ)": 0.03, "rev-vdW-DF2": 0.08, "RPBE": 0.04, "ωB97M-V": 0.0}, "agreement": "The slab's 4 methods with dispersion span 0.08 eV.", "zero_point_term_to_add_eV": {"r²SCAN+rVV10": 0.0}}, {"quantity": "adsorption energy", "definition": "The energy of the path's start less that of the reactants apart. It's negative where the gas binds. That state is a chemically bound adduct, with S129–O124 formed. Only places near the reacting sites were searched.", "eV": {"r²SCAN+rVV10": -1.49, "HSE06-D3(BJ)": -1.27, "rev-vdW-DF2": -1.27, "RPBE": -0.46, "ωB97M-V": -1.3}, "agreement": "The slab's 4 methods with dispersion agree on the sign, and span 0.22 eV, or 15% of r²SCAN+rVV10's value. RPBE, without dispersion, has the same sign as r²SCAN+rVV10.", "zero_point_term_to_add_eV": {"r²SCAN+rVV10": -0.01}}, {"quantity": "reaction energy", "definition": "The energy of the path's end less that of the reactants apart. It's negative where the step releases energy. The product is the minimum in which this path ends, and may not be the lowest.", "eV": {"r²SCAN+rVV10": -1.47, "HSE06-D3(BJ)": -1.31, "rev-vdW-DF2": -1.21, "RPBE": -0.48, "ωB97M-V": -1.47}, "agreement": "The slab's 4 methods with dispersion agree on the sign, and span 0.26 eV, or 18% of r²SCAN+rVV10's value. RPBE, without dispersion, has the same sign as r²SCAN+rVV10.", "zero_point_term_to_add_eV": {"r²SCAN+rVV10": 0.0}}], "rate_constants": {"about": "log₁₀ of rates in s⁻¹ over one saddle at one site, by harmonic transition-state theory. Each takes its method's energies, and r²SCAN+rVV10's quantum vibrations of the atoms that the zero-point terms cover, with those under 50 cm⁻¹ raised to that. The spread is that of the methods with dispersion. It isn't the whole error, since tunnelling, other paths, anharmonic motion and the other atoms' entropy are left out. None is given where a barrier is too low for the theory, or from a molecule that the method binds by under 3kT. They haven't been checked against measurements, and aren't rates of growth or etching.", "tables": [{"of": "From the path's start over the saddle. The molecule can desorb instead, so this doesn't rank gases by how readily they react.", "rates": [{"celsius": 150, "log10_per_second": {"r²SCAN+rVV10": 11.7, "HSE06-D3(BJ)": null, "rev-vdW-DF2": 11.6, "RPBE": null, "ωB97M-V": null}}, {"celsius": 250, "log10_per_second": {"r²SCAN+rVV10": 11.9, "HSE06-D3(BJ)": null, "rev-vdW-DF2": 11.8, "RPBE": null, "ωB97M-V": null}}, {"celsius": 350, "log10_per_second": {"r²SCAN+rVV10": 12.0, "HSE06-D3(BJ)": null, "rev-vdW-DF2": 11.9, "RPBE": null, "ωB97M-V": null}}]}, {"of": "Backwards from the path's end over the saddle.", "rates": [{"celsius": 150, "log10_per_second": {"r²SCAN+rVV10": 11.8, "HSE06-D3(BJ)": 11.7, "rev-vdW-DF2": null, "RPBE": 11.9, "ωB97M-V": 11.0}}, {"celsius": 250, "log10_per_second": {"r²SCAN+rVV10": 12.0, "HSE06-D3(BJ)": 11.8, "rev-vdW-DF2": null, "RPBE": 12.0, "ωB97M-V": 11.3}}, {"celsius": 350, "log10_per_second": {"r²SCAN+rVV10": 12.0, "HSE06-D3(BJ)": 11.9, "rev-vdW-DF2": null, "RPBE": 12.0, "ωB97M-V": 11.5}}]}]}, "notes": ["In the potential, 13 of the 35 paths that were found reached the product with no saddle.", "The bond S129–O124 is already made at the path's start, so the reagent is chemically bound there. DFT relaxed the hovering gas straight into that adduct."], "states": {"about": "All of these are r²SCAN+rVV10's, unless a key names another method. An atom's number is its place in the cell, and a bonded neighbour is any atom within about 1.3 times the sum of the covalent radii, which at a saddle can be a mere contact. Energies count from the surface before the step, with any arriving gas far away. An imaginary wavenumber is from DFT's curvature along a direction that the optimiser's model gave, so its size is a lower limit. A slab's gap and edges are those of the whole thin slab at its k-points, surface states and underside included, so they aren't the material's own. Where a molecule has no bound empty level, its LUMO is a state of its box. The dipole is the whole cell's, and is positive where its positive end is on top.", "in_order": [{"state": "the surface before the step", "is": "a minimum", "bonded_neighbours_Å": {"Zn115": "O123 1.84, O107 1.91, O110 1.91", "O124": "Zn116 1.84, Zn99 1.91, Zn100 1.91"}, "bader_charges_e": {"Zn115": 1.25, "O124": -1.24}, "gap_eV": {"r²SCAN+rVV10": 1.26, "HSE06-D3(BJ)": 2.55}, "band_edges_from_the_vacuum_eV": {"r²SCAN+rVV10": {"highest_filled": -5.9, "lowest_empty": -4.64}, "HSE06-D3(BJ)": {"highest_filled": -6.71, "lowest_empty": -4.16}}, "dipole_e_Å": -0.02}, {"state": "the arriving gas", "is": "a molecule of SF₄", "lengths_Å": {"S129–F131": 1.66}, "bonded_neighbours_Å": {"S129": "F132 1.56, F133 1.56, F131 1.66, F130 1.66", "F131": "S129 1.66"}, "bader_charges_e": {"S129": 2.69, "F131": -0.66}, "homo_lumo_gap_eV": {"r²SCAN+rVV10": 5.68, "HSE06-D3(BJ)": 7.03}}, {"state": "the path's start", "is": "a minimum", "energy_eV": -1.49, "lengths_Å": {"F131–Zn115": 3.63, "S129–O124": 1.86, "S129–F131": 1.89}, "bonded_neighbours_Å": {"Zn115": "O123 1.85, O110 1.91, O107 1.91", "O124": "S129 1.86, Zn100 1.99, Zn99 2.00, Zn116 2.03", "S129": "F133 1.57, F132 1.65, F130 1.82, F131 1.89, O124 1.86", "F131": "S129 1.89, Zn116 2.02"}, "bader_charges_e": {"Zn115": 1.25, "O124": -1.16, "S129": 2.33, "F131": -0.64, "sum over the atoms from the gas": -0.29}, "gap_eV": {"r²SCAN+rVV10": 1.3, "HSE06-D3(BJ)": 2.6}, "dipole_e_Å": -0.38, "other_bonds_since_the_reactants": "Zn116–F131 and Zn119–F130 formed"}, {"state": "the saddle", "is": "a saddle", "energy_eV": -1.42, "lengths_Å": {"F131–Zn115": 2.69, "S129–O124": 1.76, "S129–F131": 2.32}, "angles_deg": {"S129–F131–Zn115": 102, "F131–S129–O124": 81}, "imaginary_wavenumber_per_cm": 65, "bonded_neighbours_Å": {"Zn115": "O123 1.86, O107 1.91, O110 1.96", "O124": "S129 1.76, Zn100 2.01, Zn99 2.03, Zn116 2.15", "S129": "F133 1.58, F130 1.66, F132 1.67, O124 1.76", "F131": "Zn116 1.90"}, "bader_charges_e": {"Zn115": 1.29, "O124": -1.18, "S129": 2.43, "F131": -0.72, "sum over the atoms from the gas": -0.29}, "gap_eV": {"r²SCAN+rVV10": 1.3, "HSE06-D3(BJ)": 2.6}, "dipole_e_Å": -0.44, "other_bonds_since_the_reactants": "Zn116–F131 formed"}, {"state": "the path's end", "is": "a minimum", "energy_eV": -1.47, "lengths_Å": {"F131–Zn115": 2.13, "S129–O124": 1.72, "S129–F131": 2.63}, "bonded_neighbours_Å": {"Zn115": "O123 1.89, O107 1.96, O110 2.00, F131 2.13", "O124": "S129 1.72, Zn100 2.04, Zn99 2.07, Zn116 2.17", "S129": "F133 1.58, F130 1.63, F132 1.68, O124 1.72", "F131": "Zn116 1.94, Zn115 2.13"}, "bader_charges_e": {"Zn115": 1.33, "O124": -1.2, "S129": 2.49, "F131": -0.75, "sum over the atoms from the gas": -0.27}, "gap_eV": {"r²SCAN+rVV10": 1.3, "HSE06-D3(BJ)": 2.59}, "dipole_e_Å": -0.36, "other_bonds_since_the_reactants": "Zn116–F131 formed"}]}, "structures": {"about": "Positions in Å of the reacting groups and the atoms that hold them, with the vacuum along +z. The minima and saddles are r²SCAN+rVV10's. The slab is periodic in its plane, so two bonded atoms may be printed a cell apart.", "the path's start": "Zn99 -1.06 8.15 14.36; Zn100 0.72 11.03 14.43; O107 -3.76 9.92 14.35; O110 -5.50 7.20 14.36; Zn115 -3.96 8.13 15.00; Zn116 -2.40 10.96 15.20; Zn119 2.08 8.19 15.22; O123 -2.40 7.21 15.32; O124 -0.68 9.89 15.28; S129 -0.66 9.47 17.09; F130 1.00 8.73 16.92; F131 -2.25 10.48 17.16; F132 -0.60 9.32 18.73; F133 0.08 10.84 17.28", "the saddle": "Zn99 -1.08 8.16 14.34; Zn100 0.69 11.02 14.44; O107 -3.80 9.92 14.25; O110 -5.43 7.24 14.42; Zn115 -3.91 8.24 15.15; Zn116 -2.54 10.99 15.28; Zn119 2.16 8.16 15.06; O123 -2.38 7.19 15.32; O124 -0.70 9.88 15.34; S129 -0.68 9.38 17.03; F130 0.95 9.09 16.88; F131 -2.89 10.03 16.88; F132 -0.49 9.06 18.66; F133 -0.51 10.90 17.41", "the path's end": "Zn99 -1.10 8.14 14.33; Zn100 0.68 11.02 14.44; O107 -3.82 9.93 14.16; O110 -5.39 7.27 14.48; Zn115 -3.90 8.33 15.30; Zn116 -2.62 10.96 15.27; Zn119 2.20 8.15 15.00; O123 -2.38 7.20 15.32; O124 -0.74 9.89 15.39; S129 -0.65 9.39 17.03; F130 0.97 9.28 16.86; F131 -3.23 9.79 16.69; F132 -0.37 9.09 18.65; F133 -0.75 10.91 17.44"}, "run_times": ["search for a molecule's low forms with the learned potential OrbMol-v2 (5 atoms): 15 s on 8 vCPUs (AMD EPYC).", "search for the step's paths with the learned potential PET-MAD and D3(BJ) (133 atoms): 4,361 s on 16 vCPUs (AMD EPYC).", "r²SCAN+rVV10 relaxation, with the learned potential PET-MAD choosing the steps, 7 runs (128 to 133 atoms): 45 to 120 s each on 16 vCPUs (AMD EPYC, Intel Xeon).", "r²SCAN+rVV10 single point, with a search for lower electronic states, 10 runs (128 to 133 atoms): 68 to 211 s each on 16 vCPUs (AMD EPYC, Intel Xeon).", "r²SCAN+rVV10 relaxation of a molecule in the DFT code, with the learned potential PET-MAD choosing the steps (5 atoms): 18 s on 8 vCPUs (AMD EPYC).", "r²SCAN+rVV10 single point of a molecule in the DFT code, with a search for lower electronic states (5 atoms): 20 s on 8 vCPUs (AMD EPYC).", "r²SCAN+rVV10 search for saddles and their ends in the DFT code, with the learned potential PET-MAD choosing the steps (133 atoms): 1,373 s on 16 vCPUs (Intel Xeon).", "search for the lowest product with the learned potential PET-MAD and D3(BJ) (133 atoms): 347 s on 16 vCPUs (AMD EPYC).", "rev-vdW-DF2 single point of a molecule in the DFT code, with a search for lower electronic states (5 atoms): 12 s on 8 vCPUs (AMD EPYC).", "RPBE single point of a molecule in the DFT code, with a search for lower electronic states (5 atoms): 6 s on 8 vCPUs (AMD EPYC).", "HSE06-D3(BJ) single point of a molecule in the DFT code, with a search for lower electronic states (5 atoms): 25 s on 8 vCPUs (AMD EPYC).", "ωB97M-V single point of a molecule in the DFT code, with a search for lower electronic states (5 atoms): 76 s on 8 vCPUs (AMD EPYC).", "rev-vdW-DF2 single point, with a search for lower electronic states (128 atoms): 81 s on 16 vCPUs (AMD EPYC).", "RPBE single point, with a search for lower electronic states (128 atoms): 42 s on 16 vCPUs (AMD EPYC).", "HSE06-D3(BJ) single point, with a search for lower electronic states (128 atoms): 13 s on one H200.", "ωB97M-V single point, with a search for lower electronic states (128 atoms): 25 s on one H200.", "rev-vdW-DF2 single points on 3 structures in the DFT code, with a search for lower electronic states (133 atoms): 175 s on 16 vCPUs (AMD EPYC).", "RPBE single points on 3 structures in the DFT code, with a search for lower electronic states (133 atoms): 139 s on 16 vCPUs (AMD EPYC).", "HSE06-D3(BJ) single points on 3 structures in the DFT code, with a search for lower electronic states (133 atoms): 54 s on one H200.", "ωB97M-V single points on 3 structures in the DFT code, with a search for lower electronic states (133 atoms): 78 s on one H200.", "r²SCAN+rVV10 force constants by finite differences in the DFT code, 4 runs (128 to 133 atoms): 512 to 1,111 s each on 16 vCPUs (AMD EPYC).", "r²SCAN+rVV10 force constants by finite differences in the DFT code (5 atoms): 120 s on 8 vCPUs (AMD EPYC)."]}